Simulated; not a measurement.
{"formula": "Cs2TaNiSe4", "space_group": "C2/c", "property": "effective masses", "method": {"name": "r²SCAN+rVV10 without spin–orbit coupling or phonons, as the bare bands' conductivity masses, averaged over each edge's carriers at 300 K", "program": "The DFT code and BoltzTraP2 26.3.1"}, "notes": ["A carrier's mass is the harmonic mean over directions.", "The distance to the next band is the least at one k-point, among the states within 0.1 eV of the edge.", "A density-of-states mass is that of one band with both spins which would hold as many carriers.", "The moments are held in their order, which a real crystal may have lost at 300 K. Another order, even of nearly the same energy, can halve or double a heavy mass.", "Values are capped at 50 mₑ. A heavier mass is only rough, and the interpolation's noise can make it far too light.", "Coordinates of k are in the reciprocal axes of the conventional cell.", "The remaining notes are on the crystal's structure and ground state.", "r²SCAN's large moments can open a gap in a chalcogenide or pnictide of Fe, Co or Ni that is really a metal, as FeSe is, though a real gap may also be over twice as wide.", "r²SCAN+rVV10 can choose the wrong magnetic order, or give one to a crystal that really has none."], "caution": "Some of these results are doubtful; see the notes after them.", "values": {"electron_mass_mₑ": 17, "electron_masses_by_direction_mₑ": {"along b": 10, "along a": 16, "normal to the ab plane": "over 50"}, "electron_density_of_states_mass_mₑ": 12, "effective_density_of_conduction_states_at_300_K_per_cm3": 9.8e+20, "conduction_bottom_at": "near k = (0.99, 0.16, 0.01)", "distance_to_the_next_conduction_band_of_its_spin_eV": 0.0, "distance_to_the_conduction_bottom_of_the_other_spin_eV": 1.05, "hole_mass_mₑ": 7.0, "hole_masses_by_direction_mₑ": {"along b": 2.8, "at 7° from c": 20, "at 7° from the normal to the bc plane": "over 50"}, "hole_density_of_states_mass_mₑ": 6.0, "effective_density_of_valence_states_at_300_K_per_cm3": 3.7e+20, "valence_top_at": "zone-boundary point k = (0.5, 0.5, 0)", "distance_to_the_next_valence_band_of_its_spin_eV": 0.0, "distance_to_the_valence_top_of_the_other_spin_eV": 0.31}, "structure": {"cell": {"a": 14.304, "b": 5.765, "c": 14.428, "beta": 118.52}, "sites": [["Cs", "8f", 0.1806, 0.1413, 0.1059], ["Ni", "4e", 0, 0.3889, 0.25], ["Ta", "4e", 0, 0.894, 0.25], ["Se", "8f", 0.0438, 0.3582, 0.6431], ["Se", "8f", 0.1465, 0.144, 0.3598]], "relaxed_in": "r²SCAN+rVV10", "starting_structure": "a calculated one, made by putting other elements into a structure from the Materials Project or the Crystallography Open Database and relaxing it with the learned potential PET-OMat"}, "ground_state": {"method": "r²SCAN+rVV10", "program": "dft", "energy_above_hull_meV_per_atom": 9, "magnetic_order": "ferromagnetic", "kind_of_order_is_decided_in_this_method": false}, "notes_on_the_results": {"notes": ["Electrons, whose edge lies at a point near k = (0.99, 0.16, 0.01): 10.1 mₑ along b, 16.1 along a and 75 normal to the ab plane, with a harmonic mean of 17.2. Their density-of-states mass, that of one band with both spins which would hold as many carriers as all their valleys do, is 11.5 mₑ. At the edge's own wavevector, the next band of its spin lies 0.05 eV higher. Among the states within 0.1 eV of the edge, that vertical distance falls to zero. The other spin's edge lies about 1.05 eV higher.", "Holes, whose edge lies at the zone-boundary point k = (0.5, 0.5, 0): 2.76 mₑ along b, 19.5 at 7° from c and 58 at 7° from the normal to the bc plane, with a harmonic mean of 6.96. Their density-of-states mass, that of one band with both spins which would hold as many carriers as all their valleys do, is 5.96 mₑ. At the edge's own wavevector, the next band of its spin lies 0.06 eV lower. Among the states within 0.1 eV of the edge, that vertical distance falls to zero. The other spin's edge lies about 0.31 eV lower.", "HSE06 puts the conduction bottom near k = (0.24, 0.52, 0.03), so the electrons' masses may differ from these.", "HSE06 puts the valence top near k = (0.24, 0.52, 0.03), so the holes' masses may differ from these.", "The gap of these bands, 0.65 eV, is well under HSE06's, 2.44, but HSE06 can overstate the gaps of such compounds, so either may be the nearer.", "The remaining notes are on the crystal's structure and ground state.", "The crystal's relaxation began in space group Fddd with 16 atoms in the primitive cell, and didn't keep that symmetry.", "The magnetic order is undecided, since the lowest states are too close to rank with confidence."], "on_the_method": {"known_error": "We have no test on magnets or on bands as narrow as its electrons' and holes', whose masses depend strongly on the functional, and whose real carriers often hop as small polarons."}}, "run_times": {"this_property": ["r²SCAN+rVV10 single point with band energies, 6 runs (16 atoms, 80 k-points, spin-polarised): from 79 s (bands at 14 k-points) to 3.4 min (bands at 320 k-points) on 16 vCPUs (Intel Xeon), summing to 12 min.", "BoltzTraP2, band interpolation and Boltzmann transport (16 atoms, 9 bands, 327 irreducible k-points): 8 s on 4 vCPUs (AMD EPYC).", "Together these used 3.3 vCPU-hours."]}}